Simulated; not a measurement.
{"material": "amorphous SiO₂/largely crystalline HfO₂ with an oxide layer of 75% V and 25% Mg", "family": "dipole layers between amorphous silica and largely crystalline hafnia", "design": {"dopant": "Mg", "codopant": "V", "share": 75}, "added_cations_1e14_per_cm2": {"Mg": 1.81, "V": 5.44}, "method": "Learned potentials made this structure. NEP89 quenched the two films, and PET-MAD relaxed them, and then, with every mass set to 25 u, melted the middle of the stack at 5000 K, held it at 3200 K for 4.5 ps, cooled it to 1400 K in 9 ps and then to 100 K, and relaxed it. r²SCAN at 500 eV (PAW, Γ point, dipole correction) then relaxed it for up to 12 steps, towards 0.12 eV/Å. Atoms tagged 0 stayed where the potentials put them, and those tagged 2 moved as one body. The undoped stacks' and crystalline oxides' values were calculated beforehand in the DFT code, with the same PAW files. A threshold shift is the vacuum step of a blank, which is the same stack with a layer of HfO₂, less this stack's.", "check_against_measurements": "This method missed its check: for six elements, differences between mean shifts were 0.32 V off, where 0.25 was allowed and predicting no change gives 0.44. That supports a large change's direction, and not its size. The other quantities are unchecked. No measured shift was compared for V.", "limits": "There is no silicon channel, gate metal or fixed charge, and the layer was put at the interface by hand. The potentials have no explicit long-range electrostatics. PET-MAD's energies favour large dipoles more than r²SCAN's do, so it probably exaggerates differences between layers. The slab's free faces can set its gap. The melt's height is fixed by an assumed volume for each oxide, which the added thickness mostly repeats.", "note": "This is one small glass. Its step scatters from glass to glass by 0.6 to 1.2 V, depending on the layer, so only the mean of many is a prediction. A state's shares are as the DFT code divides it among the atoms, and another division would give other shares.", "zero_of_the_shifts": "The blank only adds HfO₂ to HfO₂, which should shift nothing, yet its vacuum step lies 0.26 ± 0.05 V from that of the stack with no layer, for an unknown cause. So the zero of these shifts is unsure by about that much, and those from the blank were mostly more negative than the measured ones. This layer's mean shift is negative from the blank and positive from the stack with no layer, so the calculation doesn't show which way it moves a threshold.", "threshold_shift_of_all_cells_V": {"mean": -0.154, "standard_error": 0.07, "cells": 122, "mean_from_the_stack_with_no_layer": 0.121}, "r2SCAN": {"vacuum_step_hafnia_less_silica_eV": -2.034, "slab_gap_eV": 1.522, "highest_filled_state_shares": {"O": 0.94, "Si": 0.04, "Hf": 0.01, "Mg": 0.01, "V": 0.0}, "lowest_empty_state_shares": {"O": 0.27, "Si": 0.01, "Hf": 0.01, "Mg": 0.0, "V": 0.72}, "threshold_shift_V": 0.193, "largest_force_left_eV_per_angstrom": 0.055, "dopants": {"Mg": {"effective_coordination_number": 4.3, "oxygen_bond_angstrom": 2.01, "share_of_its_oxygens_on_Si": 0.3, "share_of_its_oxygens_on_Hf": 0.6}, "V": {"effective_coordination_number": 3.56, "oxygen_bond_angstrom": 1.708, "share_of_its_oxygens_on_Si": 0.24, "share_of_its_oxygens_on_Hf": 0.48}}, "Si_O_Si_bridges": 43, "oxygens_on_one_Si": 10, "O_O_bonds": 0}, "structure_from_the_learned_potentials": {"cell_angstrom": [10.5, 10.5, 30.0], "elements": "O Si O Si O O Si Si O Si O Si O O O O Si O O O O Si Si O O O Si O O O O O Si O O O O Si O O O O Si O O Si Si Si O O O Si O O Si O O O O O O Si Si O O O O O Si Si Si Si O Hf O O Hf O O O Hf Hf O O O Hf O Hf O Hf O O Hf O O O O Hf O O O O O Hf Hf O O Hf Hf O O Hf Hf O Hf O O Hf O O O O O O O O Hf O Hf O Hf O O O O O O Hf O O O Hf Hf Hf O O Mg O O O V V O O V O O O O O V O O O O O Mg V V", "tags": "0011100001111100010101111001100101010111011010111111001101100000000000111122222221121211112122221211111121212222222221211112222111221212111121111111111111111111111111111", "positions_angstrom": [[10.264, 2.8, 5.678], [2.263, 7.018, 7.223], [8.06, 4.676, 12.207], [3.084, 1.245, 14.369], [4.573, 8.027, 13.711], [3.798, 2.827, 8.468], [10.419, 5.594, 7.718], [8.931, 3.667, 6.187], [3.517, 6.931, 6.22], [6.242, 7.863, 13.725], [6.134, 2.679, 10.008], [4.489, 2.573, 9.928], [6.492, 5.706, 10.157], [4.216, 0.994, 10.316], [2.628, 7.058, 8.803], [5.298, 7.05, 8.044], [6.586, 6.3, 8.636], [10.355, 2.585, 12.406], [7.691, 7.498, 8.701], [8.846, 6.619, 10.85], [1.378, 5.684, 7.04], [0.476, 1.042, 12.632], [3.67, 8.64, 14.918], [8.772, 2.25, 9.948], [0.652, 0.374, 11.151], [4.754, 1.205, 6.526], [3.985, 2.627, 6.863], [4.436, 8.823, 10.283], [7.616, 1.938, 12.244], [5.816, 10.239, 8.497], [1.142, 0.468, 6.309], [2.081, 8.155, 14.942], [9.658, 3.0, 8.749], [8.606, 3.097, 14.423], [2.437, 2.69, 6.315], [2.853, 4.687, 13.196], [10.167, 6.987, 8.495], [7.469, 6.001, 11.462], [3.786, 3.726, 10.817], [3.687, 10.278, 14.699], [7.506, 3.908, 5.401], [1.847, 8.513, 10.784], [5.252, 10.241, 10.03], [3.308, 9.922, 7.619], [4.113, 2.501, 14.158], [5.055, 7.336, 6.456], [0.699, 9.559, 10.238], [9.087, 7.551, 9.563], [6.71, 7.072, 12.373], [6.7, 0.206, 10.698], [9.691, 8.928, 10.141], [3.823, 4.974, 11.868], [1.452, 8.335, 6.715], [1.031, 9.946, 8.715], [3.165, 7.717, 10.235], [3.749, 2.726, 17.654], [5.306, 8.948, 6.233], [3.574, 6.408, 11.141], [6.947, 9.26, 13.876], [5.923, 6.235, 5.591], [10.247, 4.506, 8.901], [1.723, 9.815, 7.294], [6.281, 4.722, 6.162], [6.855, 5.044, 7.652], [4.933, 3.802, 6.234], [8.547, 2.899, 7.57], [9.44, 5.187, 6.497], [0.447, 2.175, 8.164], [0.943, 2.064, 6.594], [4.836, 10.209, 7.191], [4.177, 4.146, 14.072], [7.328, 1.742, 10.635], [5.166, 4.688, 12.831], [5.428, 6.329, 16.474], [0.567, 6.491, 24.536], [0.562, 8.932, 24.597], [9.316, 2.544, 24.174], [2.313, 6.54, 22.577], [4.062, 6.49, 24.534], [2.314, 1.292, 22.593], [2.313, 7.786, 24.166], [7.892, 4.026, 19.151], [0.494, 8.051, 20.689], [9.313, 9.265, 22.784], [1.304, 3.894, 16.984], [5.816, 2.544, 24.175], [4.081, 0.129, 20.782], [6.01, 1.686, 20.531], [4.496, 4.846, 15.504], [2.297, 6.889, 20.506], [5.81, 6.544, 22.576], [5.922, 3.19, 18.863], [0.566, 5.127, 23.059], [2.314, 4.01, 22.777], [7.565, 8.933, 24.599], [0.564, 3.689, 24.593], [7.453, 0.094, 20.968], [9.314, 7.788, 24.167], [4.367, 0.107, 17.47], [7.407, 5.798, 17.283], [7.546, 5.416, 20.708], [2.231, 0.31, 18.895], [0.621, 9.209, 17.112], [9.288, 6.851, 20.498], [4.064, 10.379, 23.075], [2.27, 8.306, 18.991], [9.317, 6.54, 22.58], [2.43, 1.452, 20.518], [7.565, 10.38, 23.077], [5.816, 4.015, 22.78], [7.565, 1.247, 24.552], [2.314, 2.542, 24.175], [0.564, 10.379, 23.076], [9.318, 4.01, 22.775], [7.567, 5.127, 23.056], [0.567, 1.245, 24.552], [4.062, 8.931, 24.595], [7.513, 9.431, 19.272], [4.065, 1.245, 24.55], [5.968, 1.709, 16.125], [4.16, 5.363, 20.969], [5.187, 5.82, 18.634], [0.585, 0.384, 20.857], [5.815, 9.269, 22.787], [7.568, 3.689, 24.59], [5.815, 1.296, 22.593], [5.813, 7.787, 24.166], [1.924, 2.999, 19.324], [4.04, 4.164, 19.266], [9.378, 5.714, 18.725], [4.064, 5.126, 23.058], [2.313, 9.265, 22.784], [7.636, 2.734, 20.693], [9.315, 1.291, 22.594], [4.017, 7.927, 20.756], [7.562, 6.492, 24.53], [5.712, 8.5, 19.054], [0.578, 9.506, 19.193], [9.778, 3.267, 19.569], [9.169, 0.299, 18.906], [4.063, 3.688, 24.591], [0.625, 4.597, 18.913], [3.912, 9.42, 19.114], [5.702, 6.847, 20.404], [0.38, 1.54, 17.402], [2.296, 1.712, 15.742], [8.252, 0.032, 14.183], [6.527, 6.844, 14.973], [7.538, 7.919, 20.666], [8.624, 0.435, 16.137], [8.748, 3.175, 12.849], [8.518, 7.14, 17.306], [4.146, 2.653, 20.651], [8.292, 2.755, 17.499], [9.16, 1.318, 17.39], [4.285, 7.979, 16.307], [6.374, 0.674, 18.786], [9.528, 7.302, 15.903], [10.01, 0.22, 13.562], [2.461, 5.507, 19.053], [5.266, 1.555, 17.519], [7.473, 8.41, 17.232], [9.276, 8.204, 18.845], [2.009, 1.197, 13.189], [0.54, 5.47, 20.843], [1.192, 6.619, 17.125], [9.286, 1.564, 20.635], [0.796, 7.832, 16.151], [1.948, 2.399, 17.252]]}, "structure_after_r2SCAN": {"cell_angstrom": [10.5, 10.5, 30.0], "elements": "O Si O Si O O Si Si O Si O Si O O O O Si O O O O Si Si O O O Si O O O O O Si O O O O Si O O O O Si O O Si Si Si O O O Si O O Si O O O O O O Si Si O O O O O Si Si Si Si O Hf O O Hf O O O Hf Hf O O O Hf O Hf O Hf O O Hf O O O O Hf O O O O O Hf Hf O O Hf Hf O O Hf Hf O Hf O O Hf O O O O O O O O Hf O Hf O Hf O O O O O O Hf O O O Hf Hf Hf O O Mg O O O V V O O V O O O O O V O O O O O Mg V V", "tags": "0011100001111100010101111001100101010111011010111111001101100000000000111122222221121211112122221211111121212222222221211112222111221212111121111111111111111111111111111", "positions_angstrom": [[10.264, 2.8, 5.678], [2.263, 7.018, 7.223], [7.985, 4.736, 12.212], [3.064, 1.461, 14.202], [4.552, 8.238, 13.521], [3.798, 2.827, 8.468], [10.419, 5.594, 7.718], [8.931, 3.667, 6.187], [3.517, 6.931, 6.22], [6.222, 8.079, 13.558], [6.122, 2.725, 10.079], [4.481, 2.604, 9.931], [6.472, 5.712, 10.15], [4.213, 1.025, 10.316], [2.628, 7.058, 8.803], [5.298, 7.05, 8.044], [6.586, 6.3, 8.636], [10.374, 2.744, 12.206], [7.691, 7.498, 8.701], [8.844, 6.623, 10.835], [1.378, 5.684, 7.04], [0.487, 1.203, 12.497], [3.622, 8.887, 14.684], [8.75, 2.277, 9.955], [0.634, 0.437, 11.073], [4.754, 1.205, 6.526], [3.985, 2.627, 6.863], [4.419, 8.869, 10.266], [7.677, 1.95, 12.284], [5.816, 10.239, 8.497], [1.142, 0.468, 6.309], [2.018, 8.478, 14.618], [9.658, 3.0, 8.749], [8.801, 3.248, 14.359], [2.437, 2.69, 6.315], [2.825, 4.812, 13.119], [10.167, 6.987, 8.495], [7.442, 6.062, 11.434], [3.763, 3.767, 10.795], [3.705, 10.514, 14.496], [7.506, 3.908, 5.401], [1.829, 8.546, 10.782], [5.247, 10.275, 10.025], [3.308, 9.922, 7.619], [4.116, 2.69, 14.073], [5.055, 7.336, 6.456], [0.681, 9.581, 10.227], [9.089, 7.56, 9.552], [6.693, 7.194, 12.271], [6.689, 0.248, 10.707], [9.68, 8.94, 10.14], [3.804, 5.049, 11.794], [1.452, 8.335, 6.715], [1.031, 9.946, 8.715], [3.151, 7.774, 10.206], [3.646, 3.002, 17.421], [5.306, 8.948, 6.233], [3.579, 6.478, 11.097], [6.931, 9.474, 13.642], [5.923, 6.235, 5.591], [10.247, 4.506, 8.901], [1.723, 9.815, 7.294], [6.281, 4.722, 6.162], [6.855, 5.044, 7.652], [4.933, 3.802, 6.234], [8.547, 2.899, 7.57], [9.44, 5.187, 6.497], [0.447, 2.175, 8.164], [0.943, 2.064, 6.594], [4.836, 10.209, 7.191], [4.156, 4.327, 13.998], [7.323, 1.774, 10.662], [5.149, 4.828, 12.761], [5.328, 6.617, 16.305], [0.472, 6.815, 24.25], [0.467, 9.257, 24.311], [9.221, 2.869, 23.888], [2.217, 6.864, 22.291], [3.967, 6.814, 24.248], [2.218, 1.617, 22.307], [2.218, 8.11, 23.88], [7.802, 4.342, 18.886], [0.393, 8.368, 20.383], [9.218, 9.589, 22.498], [1.219, 4.137, 16.737], [5.72, 2.869, 23.889], [3.985, 0.429, 20.481], [5.915, 2.009, 20.256], [4.445, 5.077, 15.405], [2.196, 7.205, 20.214], [5.715, 6.868, 22.29], [5.817, 3.492, 18.59], [0.471, 5.452, 22.773], [2.218, 4.335, 22.492], [7.469, 9.257, 24.313], [0.469, 4.013, 24.307], [7.36, 0.416, 20.69], [9.218, 8.113, 23.881], [4.311, 0.42, 17.18], [7.282, 6.208, 17.167], [7.458, 5.736, 20.442], [2.148, 0.645, 18.566], [0.534, 9.515, 16.803], [9.201, 7.153, 20.207], [3.969, 10.703, 22.789], [2.17, 8.63, 18.703], [9.221, 6.865, 22.294], [2.346, 1.741, 20.234], [7.47, 10.705, 22.791], [5.72, 4.339, 22.494], [7.47, 1.572, 24.266], [2.219, 2.867, 23.889], [0.469, 10.704, 22.79], [9.222, 4.335, 22.49], [7.472, 5.451, 22.77], [0.472, 1.57, 24.266], [3.967, 9.255, 24.309], [7.409, 9.744, 18.988], [3.97, 1.569, 24.264], [5.937, 2.071, 15.899], [4.054, 5.682, 20.696], [5.075, 6.105, 18.399], [0.502, 0.685, 20.558], [5.72, 9.593, 22.502], [7.472, 4.014, 24.304], [5.719, 1.621, 22.307], [5.718, 8.111, 23.88], [1.83, 3.306, 19.091], [3.924, 4.459, 19.009], [9.324, 6.015, 18.443], [3.968, 5.451, 22.772], [2.218, 9.59, 22.498], [7.534, 3.058, 20.427], [9.22, 1.616, 22.308], [3.924, 8.241, 20.444], [7.467, 6.816, 24.244], [5.627, 8.786, 18.739], [0.481, 9.821, 18.875], [9.681, 3.562, 19.31], [9.05, 0.603, 18.612], [3.968, 4.012, 24.305], [0.526, 4.878, 18.639], [3.827, 9.721, 18.799], [5.617, 7.162, 20.126], [0.258, 1.823, 17.166], [2.21, 1.907, 15.543], [8.159, 0.354, 13.859], [6.494, 7.118, 14.853], [7.452, 8.238, 20.383], [8.491, 0.776, 15.847], [8.802, 3.288, 12.78], [8.427, 7.523, 17.02], [4.047, 2.964, 20.399], [8.179, 3.097, 17.24], [9.028, 1.642, 17.104], [4.164, 8.248, 16.109], [6.286, 0.99, 18.521], [9.45, 7.582, 15.631], [10.021, 0.447, 13.478], [2.354, 5.814, 18.77], [5.187, 1.881, 17.264], [7.443, 8.842, 16.92], [9.181, 8.503, 18.555], [2.027, 1.424, 12.994], [0.451, 5.781, 20.569], [1.184, 6.957, 16.764], [9.173, 1.86, 20.345], [0.725, 8.155, 15.815], [1.843, 2.631, 17.032]]}, "run_times": ["melt and quench of 2 cells with the learned potential PET-MAD, 64 runs (169 atoms): 4,422 to 5,879 s each on 4 vCPUs (AMD EPYC).", "r²SCAN relaxation, 128 runs (169 atoms): 109 to 1,428 s each on 16 vCPUs (AMD EPYC, Intel Xeon).", "HSE06 single point, 4 runs (169 atoms): 686 to 1,022 s each on 16 vCPUs (AMD EPYC)."]}